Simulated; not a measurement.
{"title": "First ligand exchange, on Ge(100)-(2×1), with one SH and one H on each dimer, and every SH on the same side of the row: MoO₂Cl₂ binds at S–H and loses Cl as HCl", "sort": "first ligand exchange", "process": "Steps of this sort occur in a precursor's half-cycle of atomic layer deposition. These molecules and this surface are one of many combinations that were calculated for comparison, and need not be a working process.", "equation": "S–H* + MoO₂Cl₂ → S–MoO₂Cl* + HCl", "notation": "A star marks what is bound to the surface.", "surface": "Ge(100)-(2×1), with one SH and one H on each dimer, and every SH on the same side of the row", "molecules": ["MoO₂Cl₂, dichlorodioxomolybdenum", "HCl, hydrogen chloride"], "series": [{"series": "on several surfaces: MoO₂Cl₂ binds at X–H and loses Cl as HCl", "what_changes": "the surface", "here": "Ge(100)-(2×1), with one SH and one H on each dimer, and every SH on the same side of the row"}], "method": {"slab": "The slab was cut from the bulk crystal, with 7 atomic layers and an H-capped back. The lowest 2 layers and their H are held. The best arrangements from annealing with the learned potential PET-MAD-S were at most 0.01 eV lower in DFT. The cell has r²SCAN+rVV10's own lattice constants. For this record DFT relaxed all but the 32 held atoms of the slab's 84 (Ge₅₆H₂₄S₄), in a periodic cell of 11.31 by 11.31 Å at 90° (1.28 nm²) that is 27.5 Å high.", "dft": "Plane-wave PAW DFT in our DFT code, with a cutoff of 540 eV (around which the plane waves fade out), a 2×2 mesh of k-points shifted from Γ by 0.5 and 0.5 of a step, Gaussian smearing of 0.01 eV and a dipole correction. Each gas is one molecule in a box, at the same cutoff. Structures were converged on r²SCAN+rVV10's own forces, to 0.03 eV/Å unless a doubt says otherwise, by our optimiser, in which a learned potential only chooses the next point. Each energy is then a single point with a search for lower electronic states, magnetic ones included. The values in HSE06-D3(BJ), rev-vdW-DF2 and RPBE are such single points on r²SCAN+rVV10's structures, and not those methods' own minima or saddles. RPBE has no dispersion term, so can put a state that dispersion binds, as it does a large adsorbed molecule, far too high.", "search": "Paths were searched with the potential PET-MAD (PET-MAD-S 1.6, learned from r²SCAN without spin), with D3(BJ) added. From 8 choices of reacting atoms it relaxed 222 poses with the bonds half made, tried to climb from 32 of them to saddles, and drove the bonds from 20 other starts, and found 47 paths, repeats included. The choices were of these sorts: at an SH bonded to one Ge, with that group's own hydrogen; at an SH bonded to one Ge, with that group's own hydrogen, from a start that also touches an SH bonded to one Ge. A second learned potential made 182 further searches for saddles and relaxed 200 poses of the adsorbed gas. 10 of the lowest paths were then tried in DFT. The record gives one that runs downhill from the gas if there is one, and otherwise the lowest, preferring those without side reactions. Each saddle has a negative curvature in DFT, and was followed down on both sides. A lower path, or another reaction altogether, may exist. Any barrier between the gas and the path's start wasn't searched for in DFT.", "clusters": "A value “on a cluster” is the slab's in HSE06-D3(BJ), plus the named method's less HSE06-D3(BJ)'s on H8Cl2Ge3MoO2S2, which is cut from each structure around the reacting atoms, with H on its 6 cut bonds. A gas is its own cluster. Those runs are our DFT code's, all-electron and scalar-relativistic, with the functionals in x2c-TZVPPall with added diffuse functions, and with no counterpoise correction. Whatever the cluster leaves out, such as most of a molecule's binding by dispersion, stays the hybrid's. As a test of the cut, the change from r²SCAN+rVV10 to HSE06-D3(BJ) in the barrier differs by 0.01 eV between cluster and slab, or 2% of that value.", "zero_point_terms": "They are harmonic, from the vibrations of 11 atoms at and around the reacting bonds, with all the others held. Each is for r²SCAN+rVV10's own states, and needn't suit a method whose value is between others.", "warnings": "The optimiser's points go through the program's interface for dynamics, which can warn of a trajectory's energy whenever the search jumps to an unrelated structure. A real change of electronic state at a given structure shows against its single point, and is then listed as a doubt."}, "known_errors": ["This sort of step missed our check against measurements. Against 4 measured apparent activation energies, of silanes with silica's OH and of water with Al–CH₃, with zero-point terms added, r²SCAN+rVV10 was off by 0.27 eV on average (31% of their mean size), and too low in 2. On the same structures the error was 0.26 eV (30%) in HSE06-D3(BJ), 0.28 eV (33%) in rev-vdW-DF2, 0.48 eV (56%) in RPBE. Of 5 differences over 0.3 eV between those cases, r²SCAN+rVV10 had the right sign in 3, and was off by 0.45 eV (55%) on average. One reference was measured in supercritical CO₂, and one is our slope through two measured rates. No barrier of a metal precursor, or on a nitride, was checked. As a rough test of energies, one molecule's ligand exchanges in r²SCAN+rVV10 released this share of a whole cycle's measured heat, which includes the film's condensation: 72% for Al₂O₃.", "In 97 random steps of this kind, searched with one potential, a second search with twice the tries found a path more than 0.1 eV lower, or one with no barrier, in 16, where barriers averaged 0.9 eV. Three slower ones hadn't ended, and neither search can find a mechanism that wasn't among its routes.", "On our structures, mostly of non-metals, VASP's single points repeated 133 of r²SCAN+rVV10's barriers to 0.008 eV on average (1% of their mean size), and 159 reaction energies to 0.012 eV (1%). A finer k-mesh moved such values by under 0.01 eV on average (under 1%), and by 0.17 eV at most.", "Energies are electronic ones, extrapolated to no smearing, with no zero-point, thermal or entropy terms and no spin–orbit coupling. They hold for this slab and coverage, and the slab's size wasn't varied for this case."], "reacting_bonds": {"site_and_mechanism": "at an SH bonded to one Ge, with that group's own hydrogen, from a start that also touches an SH bonded to one Ge", "bonds_to_form": ["H84–Cl88", "Mo85–S83"], "bonds_to_break": ["S83–H84"], "pairs_that_the_search_drew_together": ["Mo85–S73"], "bonds_free_to_break_or_stay": ["Mo85–Cl88"]}, "outcome": "One saddle was found on the path.", "values": [{"quantity": "barrier", "definition": "The energy of the saddle less that of the path's start.", "eV": {"r²SCAN+rVV10": 0.67, "HSE06-D3(BJ)": 0.73, "rev-vdW-DF2": 0.64, "RPBE": 0.62, "ωB97M-V on a cluster": 0.84}, "agreement": "The slab's 3 methods with dispersion span 0.09 eV, or 13% of r²SCAN+rVV10's value.", "zero_point_term_to_add_eV": {"r²SCAN+rVV10": -0.1}}, {"quantity": "saddle's energy from the gas", "definition": "The energy of the saddle less that of the reactants apart. It's negative where the saddle lies below the gas's level.", "eV": {"r²SCAN+rVV10": 0.02, "HSE06-D3(BJ)": -0.11, "rev-vdW-DF2": 0.12, "RPBE": 1.14, "ωB97M-V on a cluster": 0.09}, "agreement": "The slab's 3 methods with dispersion disagree on the sign, and span 0.23 eV.", "zero_point_term_to_add_eV": {"r²SCAN+rVV10": -0.06}}, {"quantity": "reverse barrier", "definition": "The energy of the saddle less that of the path's end.", "eV": {"r²SCAN+rVV10": 0.22, "HSE06-D3(BJ)": 0.25, "rev-vdW-DF2": 0.2, "RPBE": 0.24, "ωB97M-V on a cluster": 0.4}, "agreement": "The slab's 3 methods with dispersion span 0.05 eV, or 23% of r²SCAN+rVV10's value.", "zero_point_term_to_add_eV": {"r²SCAN+rVV10": -0.07}}, {"quantity": "largest rise", "definition": "Each method's own largest rise from one state to a later one, between the reactants and the products, among the states that it calculated. In r²SCAN+rVV10 it's from the path's start to the saddle.", "eV": {"r²SCAN+rVV10": 0.67, "HSE06-D3(BJ)": 0.73, "rev-vdW-DF2": 0.64, "RPBE": 1.14, "ωB97M-V on a cluster": 0.84}, "agreement": "The slab's 3 methods with dispersion span 0.09 eV, or 13% of r²SCAN+rVV10's value.", "zero_point_term_to_add_eV": {"r²SCAN+rVV10": -0.1}}, {"quantity": "adsorption energy", "definition": "The energy of the path's start less that of the reactants apart. It's negative where the gas binds, before it reacts. Only places near the reacting sites were searched.", "eV": {"r²SCAN+rVV10": -0.65, "HSE06-D3(BJ)": -0.83, "rev-vdW-DF2": -0.53, "RPBE": 0.51, "ωB97M-V on a cluster": -0.76}, "agreement": "The slab's 3 methods with dispersion agree on the sign, and span 0.30 eV, or 46% of r²SCAN+rVV10's value. RPBE, without dispersion, has the opposite sign to r²SCAN+rVV10.", "zero_point_term_to_add_eV": {"r²SCAN+rVV10": 0.04}}, {"quantity": "reaction energy", "definition": "The energy of the products apart less that of the reactants apart. It's negative where the step releases energy. The surface after was relaxed from this path's end, and may not be in its lowest form.", "eV": {"r²SCAN+rVV10": -0.1, "HSE06-D3(BJ)": -0.29, "rev-vdW-DF2": -0.05, "RPBE": 0.53, "ωB97M-V on a cluster": -0.21}, "agreement": "The slab's 3 methods with dispersion agree on the sign, and span 0.24 eV. RPBE, without dispersion, has the opposite sign to r²SCAN+rVV10.", "zero_point_term_to_add_eV": {"r²SCAN+rVV10": -0.04}}, {"quantity": "reaction energy to the lowest product found", "definition": "The same equation's energy, to the lowest product of a separate search over sites and conformers, which a learned potential proposed and DFT relaxed. No path to that product was calculated. This case's series take this value. Its route or site, before it relaxed: at an SH bonded to one Ge, with that group's own hydrogen, from a start that also touches an SH bonded to one Ge. In it S75 is bonded to Mo85 and Ge50; S81 is bonded to H82 and Ge55; Mo85 is bonded to O87, O86, S75 and Cl89. It's the lower of the two in r²SCAN+rVV10, but in RPBE the product of the plain reaction energy lies lower.", "eV": {"r²SCAN+rVV10": -0.16, "HSE06-D3(BJ)": -0.38, "rev-vdW-DF2": -0.09, "RPBE": 0.79}, "agreement": "The slab's 3 methods with dispersion agree on the sign, and span 0.29 eV, or 181% of r²SCAN+rVV10's value. RPBE, without dispersion, has the opposite sign to r²SCAN+rVV10."}, {"quantity": "reaction energy before anything leaves", "definition": "The energy of the path's end less that of the reactants apart.", "eV": {"r²SCAN+rVV10": -0.19, "HSE06-D3(BJ)": -0.36, "rev-vdW-DF2": -0.08, "RPBE": 0.89, "ωB97M-V on a cluster": -0.31}, "agreement": "The slab's 3 methods with dispersion agree on the sign, and span 0.28 eV, or 147% of r²SCAN+rVV10's value. RPBE, without dispersion, has the opposite sign to r²SCAN+rVV10.", "zero_point_term_to_add_eV": {"r²SCAN+rVV10": 0.01}}, {"quantity": "desorption energy of what leaves", "definition": "The energy of the products apart less that of the path's end. It includes the surface's relaxation afterwards, and no barrier to it was searched for.", "eV": {"r²SCAN+rVV10": 0.1, "HSE06-D3(BJ)": 0.07, "rev-vdW-DF2": 0.03, "RPBE": -0.37, "ωB97M-V on a cluster": 0.1}, "agreement": "The slab's 3 methods with dispersion agree on the sign, and span 0.07 eV. RPBE, without dispersion, has the opposite sign to r²SCAN+rVV10.", "zero_point_term_to_add_eV": {"r²SCAN+rVV10": -0.05}}], "rate_constants": {"about": "log₁₀ of rates in s⁻¹ over one saddle at one site, by harmonic transition-state theory. Each takes its method's energies, and r²SCAN+rVV10's quantum vibrations of the atoms that the zero-point terms cover, with those under 50 cm⁻¹ raised to that. The spread is that of the methods with dispersion. It isn't the whole error, since tunnelling, other paths, anharmonic motion and the other atoms' entropy are left out. None is given where a barrier is too low for the theory, or from a molecule that the method binds by under 3kT. They haven't been checked against measurements, and aren't rates of growth or etching.", "tables": [{"of": "From the gas over the saddle. It's for a free site and an ideal gas at 1 Torr, and holds while adsorbed molecules mostly desorb again. None is given where they would mostly fill the site.", "rates": [{"celsius": 100, "log10_per_second": {"r²SCAN+rVV10": -0.5, "HSE06-D3(BJ)": 1.2, "rev-vdW-DF2": -1.8, "RPBE": -15.6, "ωB97M-V on a cluster": -1.4}, "spread_in_decades": 3.0}, {"celsius": 200, "log10_per_second": {"r²SCAN+rVV10": -0.5, "HSE06-D3(BJ)": 0.9, "rev-vdW-DF2": -1.5, "RPBE": -12.4, "ωB97M-V on a cluster": -1.2}, "spread_in_decades": 2.4}, {"celsius": 300, "log10_per_second": {"r²SCAN+rVV10": -0.5, "HSE06-D3(BJ)": 0.7, "rev-vdW-DF2": -1.3, "RPBE": -10.3, "ωB97M-V on a cluster": -1.0}, "spread_in_decades": 2.0}, {"celsius": 400, "log10_per_second": {"r²SCAN+rVV10": -0.4, "HSE06-D3(BJ)": 0.6, "rev-vdW-DF2": -1.1, "RPBE": -8.7, "ωB97M-V on a cluster": -0.9}, "spread_in_decades": 1.7}]}, {"of": "From the path's start over the saddle. The molecule can desorb instead, so this doesn't rank gases by how readily they react.", "rates": [{"celsius": 100, "log10_per_second": {"r²SCAN+rVV10": 4.4, "HSE06-D3(BJ)": 3.7, "rev-vdW-DF2": 4.8, "RPBE": null, "ωB97M-V on a cluster": 2.1}, "spread_in_decades": 2.7}, {"celsius": 200, "log10_per_second": {"r²SCAN+rVV10": 6.1, "HSE06-D3(BJ)": 5.5, "rev-vdW-DF2": 6.4, "RPBE": null, "ωB97M-V on a cluster": 4.2}, "spread_in_decades": 2.2}, {"celsius": 300, "log10_per_second": {"r²SCAN+rVV10": 7.2, "HSE06-D3(BJ)": 6.7, "rev-vdW-DF2": 7.4, "RPBE": null, "ωB97M-V on a cluster": 5.6}, "spread_in_decades": 1.8}, {"celsius": 400, "log10_per_second": {"r²SCAN+rVV10": 7.9, "HSE06-D3(BJ)": 7.5, "rev-vdW-DF2": 8.1, "RPBE": null, "ωB97M-V on a cluster": 6.6}, "spread_in_decades": 1.5}]}]}, "states": {"about": "All of these are r²SCAN+rVV10's, unless a key names another method. An atom's number is its place in the cell, and a bonded neighbour is any atom within about 1.3 times the sum of the covalent radii, which at a saddle can be a mere contact. Energies count from the surface before the step, with any arriving gas far away. An imaginary wavenumber is from DFT's curvature along a direction that the optimiser's model gave, so its size is a lower limit. Stiff vibrations are the harmonic ones above 1300 cm⁻¹, of the atoms around the reacting bonds alone. Bader's charges are left out where their basins were doubtful, and on a slab with covalent bonds between like atoms, where their signs can mislead. Löwdin's are on another scale, and are too positive by the electrons that their orbitals miss, as their mean shows. A slab's gap and edges are those of the whole thin slab at its k-points, surface states and underside included, so they aren't the material's own. Those points omit Γ, so they can overstate even the slab's gap, and serve only to compare states. Where a molecule has no bound empty level, its LUMO is a state of its box. The dipole is the whole cell's, and is positive where its positive end is on top.", "in_order": [{"state": "the surface before the step", "is": "a minimum", "lengths_Å": {"S83–H84": 1.35}, "stiff_vibrations_per_cm": [2585, 2657], "bonded_neighbours_Å": {"S73": "H74 1.35, Ge49 2.26", "S83": "H84 1.35, Ge56 2.24", "H84": "S83 1.35"}, "loewdin_charges_e": {"S73": -0.21, "S83": -0.21, "H84": 0.15, "mean of all atoms": 0.03}, "gap_eV": {"r²SCAN+rVV10": 1.38, "HSE06-D3(BJ)": 1.78}, "band_edges_from_the_vacuum_eV": {"r²SCAN+rVV10": {"highest_filled": -5.39, "lowest_empty": -4.02}, "HSE06-D3(BJ)": {"highest_filled": -5.61, "lowest_empty": -3.83}}, "dipole_e_Å": -0.36}, {"state": "the arriving gas", "is": "a molecule of MoO₂Cl₂", "lengths_Å": {"Mo85–Cl88": 2.25}, "bonded_neighbours_Å": {"Mo85": "O86 1.68, O87 1.68, Cl89 2.25, Cl88 2.25", "Cl88": "Mo85 2.25"}, "loewdin_charges_e": {"Mo85": 1.56, "Cl88": -0.27, "mean of all atoms": 0.04}, "homo_lumo_gap_eV": {"r²SCAN+rVV10": 4.18, "HSE06-D3(BJ)": 5.28}}, {"state": "the path's start", "is": "a minimum", "energy_eV": -0.65, "lengths_Å": {"H84–Cl88": 2.93, "Mo85–S83": 2.65, "S83–H84": 1.35, "Mo85–S73": 4.11, "Mo85–Cl88": 2.33}, "stiff_vibrations_per_cm": [2596, 2657], "bonded_neighbours_Å": {"S73": "H74 1.35, Ge49 2.25", "S83": "H84 1.35, Ge56 2.31, Mo85 2.65", "H84": "S83 1.35", "Mo85": "O86 1.69, O87 1.70, Cl89 2.29, Cl88 2.33, S83 2.65", "Cl88": "Mo85 2.33"}, "loewdin_charges_e": {"S73": -0.2, "S83": -0.07, "H84": 0.16, "Mo85": 1.5, "Cl88": -0.34, "mean of all atoms": 0.03}, "gap_eV": {"r²SCAN+rVV10": 0.99, "HSE06-D3(BJ)": 1.51}, "dipole_e_Å": -0.61}, {"state": "the saddle", "is": "a saddle", "energy_eV": 0.02, "lengths_Å": {"H84–Cl88": 1.51, "Mo85–S83": 2.5, "S83–H84": 1.67, "Mo85–S73": 3.15, "Mo85–Cl88": 2.66}, "angles_deg": {"S83–H84–Cl88": 139, "Mo85–Cl88–H84": 72, "H84–S83–Mo85": 75, "Cl88–Mo85–S83": 70}, "imaginary_wavenumber_per_cm": 375, "stiff_vibrations_per_cm": [2674], "bonded_neighbours_Å": {"S73": "H74 1.34, Ge49 2.27", "S83": "H84 1.67, Ge56 2.27, Mo85 2.50", "H84": "Cl88 1.51, S83 1.67", "Mo85": "O86 1.68, O87 1.70, Cl89 2.31, Cl88 2.66, S83 2.50", "Cl88": "H84 1.51, Mo85 2.66"}, "loewdin_charges_e": {"S73": -0.19, "S83": -0.28, "H84": 0.2, "Mo85": 1.47, "Cl88": -0.25, "mean of all atoms": 0.03}, "gap_eV": {"r²SCAN+rVV10": 1.14, "HSE06-D3(BJ)": 1.66}, "dipole_e_Å": -0.6}, {"state": "the path's end", "is": "a minimum", "energy_eV": -0.19, "lengths_Å": {"H84–Cl88": 1.28, "Mo85–S83": 2.36, "S83–H84": 2.84, "Mo85–S73": 3.02, "Mo85–Cl88": 3.07}, "stiff_vibrations_per_cm": [2667, 2909], "bonded_neighbours_Å": {"S73": "H74 1.35, Ge49 2.29, Mo85 3.02", "S83": "Ge56 2.26, Mo85 2.36", "H84": "Cl88 1.28", "Mo85": "O86 1.69, O87 1.69, Cl89 2.32, S83 2.36, S73 3.02", "Cl88": "H84 1.28"}, "loewdin_charges_e": {"S73": -0.19, "S83": -0.38, "H84": 0.28, "Mo85": 1.45, "Cl88": -0.13, "mean of all atoms": 0.03}, "gap_eV": {"r²SCAN+rVV10": 1.3, "HSE06-D3(BJ)": 1.73}, "dipole_e_Å": -0.32}, {"state": "the surface after the step", "is": "a minimum", "lengths_Å": {"Mo85–S83": 2.28, "Mo85–S73": 3.8}, "stiff_vibrations_per_cm": [2664], "bonded_neighbours_Å": {"S73": "H74 1.35, Ge49 2.25", "S83": "Mo85 2.28, Ge56 2.29", "Mo85": "O86 1.69, O87 1.70, Cl89 2.26, S83 2.28"}, "loewdin_charges_e": {"S73": -0.2, "S83": -0.31, "Mo85": 1.47, "mean of all atoms": 0.03}, "gap_eV": {"r²SCAN+rVV10": 1.14, "HSE06-D3(BJ)": 1.57}, "band_edges_from_the_vacuum_eV": {"r²SCAN+rVV10": {"highest_filled": -5.55, "lowest_empty": -4.41}, "HSE06-D3(BJ)": {"highest_filled": -5.75, "lowest_empty": -4.18}}, "dipole_e_Å": -0.48}, {"state": "the leaving gas", "is": "a molecule of HCl", "lengths_Å": {"H84–Cl88": 1.28}, "stiff_vibrations_per_cm": [2971], "bonded_neighbours_Å": {"H84": "Cl88 1.28", "Cl88": "H84 1.28"}, "loewdin_charges_e": {"H84": 0.28, "Cl88": -0.19, "mean of all atoms": 0.05}, "homo_lumo_gap_eV": {"r²SCAN+rVV10": 7.77, "HSE06-D3(BJ)": 8.29}}]}, "structures": {"about": "Positions in Å of the reacting groups and the atoms that hold them, with the vacuum along +z. The slab is periodic in its plane, so two bonded atoms may be printed a cell apart. The minima and saddles are r²SCAN+rVV10's.", "the path's start": "Ge49 6.25 5.10 15.25; Ge56 3.43 2.23 15.22; S73 5.97 5.47 17.46; H74 4.93 6.30 17.32; S83 3.20 2.51 17.50; H84 4.44 3.04 17.63; Mo85 1.96 4.79 18.02; O86 0.57 3.86 17.75; O87 2.58 5.33 16.53; Cl88 3.26 4.45 19.91; Cl89 1.18 6.75 18.91", "the saddle": "Ge49 6.23 5.10 15.21; Ge56 3.43 2.29 15.24; S73 5.72 5.55 17.38; H74 5.37 6.83 17.14; S83 2.87 2.66 17.41; H84 3.88 2.86 18.72; Mo85 2.68 5.08 18.03; O86 1.10 4.97 18.58; O87 2.57 5.60 16.42; Cl88 4.06 3.78 19.90; Cl89 3.36 6.94 19.21", "the path's end": "Ge49 6.20 5.09 15.22; Ge56 3.46 2.28 15.25; S73 5.66 5.54 17.40; H74 5.50 6.86 17.22; S83 3.49 2.74 17.47; H84 3.40 2.60 20.30; Mo85 2.73 4.94 17.81; O86 1.14 4.68 18.32; O87 2.57 5.51 16.22; Cl88 3.49 3.85 20.58; Cl89 3.21 6.79 19.13"}, "run_times": ["search for the step's paths with the learned potential PET-MAD and D3(BJ) (89 atoms): 3,074 s on 16 vCPUs (AMD EPYC).", "first guesses at the step's saddles with the learned potential PET-MAD and D3(BJ) (89 atoms): 273 s on 16 vCPUs (AMD EPYC).", "searches for saddles and their ends with a learned potential, and not DFT, 3 runs (89 atoms): 27 to 155 s each on one shared H100.", "turning groups about their bonds, with no energies: 3 s on 4 vCPUs (AMD EPYC).", "relaxations with a learned potential, and not DFT, 2 runs (87 to 89 atoms): 24 to 43 s each on one shared H100.", "checks of the proposed structures with the learned potential PET-MAD and D3(BJ), 2 runs (89 atoms): 17 to 405 s each on 8 vCPUs (AMD EPYC, Intel Xeon).", "r²SCAN+rVV10 relaxation in our DFT code, with the learned potential PET-MAD choosing the steps, 10 runs (84 to 89 atoms): 94 to 216 s each on 16 vCPUs (AMD EPYC, Intel Xeon).", "r²SCAN+rVV10 single point in our DFT code, with a search for lower electronic states, 13 runs (84 to 89 atoms): 171 to 390 s each on 16 vCPUs (AMD EPYC, Intel Xeon).", "r²SCAN+rVV10 relaxation of a molecule in our DFT code, with the learned potential PET-MAD choosing the steps, 2 runs (2 to 5 atoms): 17 to 28 s each on 8 vCPUs (AMD EPYC, Intel Xeon).", "r²SCAN+rVV10 single point of a molecule in our DFT code, with a search for lower electronic states, 2 runs (2 to 5 atoms): 25 to 31 s each on 8 vCPUs (AMD EPYC, Intel Xeon).", "r²SCAN+rVV10 search for saddles and their ends in our DFT code, with the learned potential PET-MAD choosing the steps (89 atoms): 3,265 s on 16 vCPUs (AMD EPYC).", "search for the lowest product with the learned potential PET-MAD and D3(BJ) (89 atoms): 492 s on 16 vCPUs (AMD EPYC).", "rev-vdW-DF2 single point in our DFT code, with a search for lower electronic states, 2 runs (84 to 87 atoms): 109 to 175 s each on 16 vCPUs (AMD EPYC).", "RPBE single point in our DFT code, with a search for lower electronic states, 2 runs (84 to 87 atoms): 88 to 116 s each on 16 vCPUs (AMD EPYC).", "HSE06-D3(BJ) single point in our DFT code, with a search for lower electronic states, 2 runs (84 to 87 atoms): 25 to 26 s each on one H200.", "rev-vdW-DF2 single point of a molecule in our DFT code, with a search for lower electronic states, 2 runs (2 to 5 atoms): 18 to 20 s each on 8 vCPUs (AMD EPYC).", "RPBE single point of a molecule in our DFT code, with a search for lower electronic states, 2 runs (2 to 5 atoms): 9 s each on 8 vCPUs (AMD EPYC).", "HSE06-D3(BJ) single point of a molecule in our DFT code, with a search for lower electronic states, 2 runs (2 to 5 atoms): 19 s each on 8 vCPUs (AMD EPYC).", "rev-vdW-DF2 single points on 4 structures in our DFT code, with a search for lower electronic states (89 atoms): 653 s on 16 vCPUs (Intel Xeon).", "RPBE single points on 4 structures in our DFT code, with a search for lower electronic states (89 atoms): 573 s on 16 vCPUs (AMD EPYC).", "HSE06-D3(BJ) single points on 4 structures in our DFT code, with a search for lower electronic states (89 atoms): 107 s on one H200.", "r²SCAN+rVV10 force constants by finite differences in our DFT code, 5 runs (84 to 89 atoms): 836 to 1,578 s each on 16 vCPUs (AMD EPYC).", "r²SCAN+rVV10 force constants by finite differences in our DFT code, 2 runs (2 to 5 atoms): 30 to 70 s each on 8 vCPUs (AMD EPYC).", "single points of a molecule or a capped cluster in HSE06-D3(BJ), ωB97M-V, r²SCAN+rVV10, in a triple-zeta basis, in our DFT code, 7 runs (2 to 18 atoms): 6 to 62 s each on 8 vCPUs (AMD EPYC)."]}